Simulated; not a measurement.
{"formula": "NiInAtO6", "space_group": "P4_2nm", "property": "effective masses", "method": {"name": "r²SCAN+U without spin–orbit coupling or phonons, as the bare bands' conductivity masses, averaged over each edge's carriers at 300 K", "program": "The DFT code and BoltzTraP2 26.3.1", "known_error": "Our tests don't cover masses that fail their checks, or that are from a gap under 0.1 eV."}, "notes": ["These masses can depend strongly on the U, and with the same U two codes differed by a quarter in one of our tests. Real carriers in such a crystal may hop as small polarons, which are left out.", "The remaining notes are on the crystal's structure and ground state.", "Nearly all the compounds of At from which the hull is built are copies of like elements' compounds, so a missing competing phase is likelier than usual.", "Spin–orbit coupling, left out unless a result names it, is strong in At. In our r²SCAN tests it raised four astatides' formation energies by 0.2 eV per At atom, lowered KAtF₄'s by as much, and narrowed the astatides' gaps by up to 0.9 eV.", "In our tests on oxides of divalent Mn or Ni, the gap in r²SCAN with a U was mostly too narrow, by up to 1.8 eV.", "r²SCAN+U can choose the wrong magnetic order, or give one to a crystal that really has none."], "caution": "Some of these results are doubtful; see the notes after them.", "structure": {"cell": {"a": 4.794, "c": 9.575}, "sites": [["Ni", "2a", 0, 0, 0], ["In", "2a", 0, 0, 0.3313], ["At", "2a", 0, 0, 0.6663], ["O", "4c", 0.1862, 0.1862, 0.8304], ["O", "4c", 0.198, 0.198, 0.5094], ["O", "4c", 0.203, 0.203, 0.1609]], "relaxed_in": "r²SCAN+U (U = 2.4 eV on Ni)", "starting_structure": "a guess, made by putting other elements into another crystal's structure, with its cell estimated from like compounds, by learned potentials and a fit to DFT's volumes"}, "values": {"electron_mass_mₑ": null, "hole_mass_mₑ": null}, "ground_state": {"method": "r²SCAN+U", "program": "dft", "energy_above_hull_meV_per_atom": 82, "magnetic_order": "antiferromagnetic"}, "notes_on_the_results": {"notes": ["Carrier masses, by BoltzTraP2 on the DFT code's bands in r²SCAN+U without spin–orbit coupling, whose gap is 0.06 eV. They are averaged over the carriers in all of a band edge's valleys at 300 K, with one relaxation time, and over magnetic domains. The figures in these notes are only a guide, and aren't given as values.", "Electrons: 0.44 mₑ in the ab plane and 0.32 along c, with a harmonic mean of 0.39. Their density-of-states mass, with all bands and valleys, is 0.44 mₑ. At the edge's own wavevector, the next band of its spin lies 1.38 eV higher. Among the states within 0.1 eV of the edge, that vertical distance falls to about 1.24 eV.", "Holes: 12.8 mₑ in the ab plane and 2.92 along c, with a harmonic mean of 6.01. Their density-of-states mass, with all bands and valleys, is 12.1 mₑ. At the edge's own wavevector, the next band of its spin lies 0.07 eV lower. Among the states within 0.1 eV of the edge, that vertical distance falls to zero.", "The magnetic cell is twice as large as the crystal's primitive cell. That folds the bands, so the next band can be the same one, brought from another wavevector.", "With a gap under 0.1 eV the masses are unsure, since a slight error in the levels could close it, or change a light mass greatly.", "The remaining notes are on the crystal's structure and ground state.", "The ground state's band edges weren't searched for again with spin–orbit coupling, so its gap with that may be too wide."]}, "run_times": {"this_property": ["r²SCAN+U single point with band energies, 8 runs (36 atoms, 224 k-points, spin-polarised): from 4.8 min (bands at 38 k-points) to 20 min (bands at 253 k-points) on 16 vCPUs, summing to 91 min.", "BoltzTraP2, band interpolation and Boltzmann transport (36 atoms, 20 bands, 670 irreducible k-points): 28 s on 4 vCPUs (AMD EPYC).", "Together these used 24 vCPU-hours."]}}